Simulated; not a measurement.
{"formula": "KAl9O14", "space_group": "P2_1/c", "property": "spin–orbit splittings at the band edges", "method": {"name": "r²SCAN with spin–orbit coupling", "program": "dft", "known_error": "In our tests on 11 semiconductors with no atom heavier than tellurium, r²SCAN's split-off energies were typically 5% under the measured ones (in Carrier and Wei, arXiv:cond-mat/0403409), while its gaps are usually too narrow, and its spin splittings have had only one test against measurement (Sakano et al., arXiv:1205.3005)."}, "notes": ["The bands, and so the gap, were made self-consistent with spin–orbit coupling, with no atom moved.", "The crystal has an inversion, which with time reversal keeps every level twofold, so no band's spins are split.", "Coordinates of k are in the reciprocal axes of the conventional cell.", "The remaining notes are on the crystal's structure and ground state.", "The gap in r²SCAN is typically 20 to 30% too narrow, by our tests."], "values": {"r²SCAN_gap_without_the_coupling_eV": 4.99, "r²SCAN_gap_with_the_coupling_eV": 4.99, "valence_top_at": "zone-boundary point k = (0.5, 0, 0)", "conduction_bottom_at": "Γ", "valence_spin_splitting_meV": 0, "valence_spin_splitting_coefficient_α_eV_Å": 0, "conduction_spin_splitting_meV": 0, "conduction_spin_splitting_coefficient_α_eV_Å": 0}, "structure": {"cell": {"a": 8.197, "b": 7.68, "c": 9.694, "beta": 121.76}, "sites": [["K", "2a", 0, 0, 0], ["Al", "2b", 0.5, 0, 0], ["Al", "4e", 0.1739, 0.0024, 0.6716], ["Al", "4e", 0.1762, 0.1884, 0.4075], ["Al", "4e", 0.2293, 0.6655, 0.8784], ["Al", "4e", 0.4345, 0.3233, 0.7785], ["O", "4e", 0.0794, 0.7073, 0.2101], ["O", "4e", 0.0959, 0.5628, 0.9492], ["O", "4e", 0.2455, 0.1027, 0.8744], ["O", "4e", 0.2541, 0.2059, 0.6147], ["O", "4e", 0.2941, 0.0415, 0.3323], ["O", "4e", 0.4067, 0.7133, 0.5385], ["O", "4e", 0.4275, 0.5831, 0.2888]], "relaxed_in": "r²SCAN", "starting_structure": "a measured one from the Crystallography Open Database"}, "ground_state": {"method": "r²SCAN", "program": "dft", "energy_above_hull_meV_per_atom": 16, "magnetic_order": "none"}, "notes_on_the_results": {"notes": ["Without the coupling, neither edge is a threefold level that lies clear of the other bands, so no split-off energy is given."]}, "run_times": {"this_property": ["r²SCAN+SOC single point with band energies (48 atoms, 3×3×3 k-mesh, with a search for the band edges over many further k-points): 48 s on 16 vCPUs (AMD EPYC)."]}}